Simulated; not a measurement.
{"formula": "ZrCo4Sn", "space_group": "F-43m", "property": "Bader charges", "method": {"name": "r²SCAN, with Bader's analysis of the density", "program": "our DFT code", "known_error": "In our tests on over 100 crystals, our DFT code's and VASP's mean charges of an element differed by 0.01 e in the median, and by about 0.3 e at most, in perchlorates, where our DFT code's match a calculation with all the electrons."}, "notes": ["A Bader charge is not an oxidation state: in a salt it's usually smaller, and in an alloy it also counts how the atoms share the space.", "Our own script averages the atoms' charges, and gives any maximum of the density on a bond between two like atoms of a non-metal or metalloid to those atoms.", "Electrons between the atoms, as in an electride, count as an atom's unless the density has a maximum there.", "The values leave out spin–orbit coupling.", "The remaining notes are on the crystal's structure and ground state.", "r²SCAN puts the magnetic metals Cr, Fe and Co too low in energy beside many of their compounds, so one that has been made can seem unstable, most of all where that element is among its competing phases.", "r²SCAN can give a metal moments that are too large, or that the real one lacks, and can choose the wrong order."], "structure": {"cell": {"a": 6.939}, "sites": [["Zr", "4a", 0, 0, 0], ["Co", "16e", 0.6265, 0.6265, 0.6265], ["Sn", "4c", 0.25, 0.25, 0.25]], "relaxed_in": "r²SCAN", "starting_structure": "a calculated one from the Alexandria database"}, "values": {"mean_charges_e": {"Zr": 1.52, "Co": -0.36, "Sn": -0.07}, "mean_basin_volumes_Å3": {"Zr": 13.3, "Co": 12.8, "Sn": 18.9}}, "ground_state": {"method": "r²SCAN", "program": "our DFT code", "energy_above_hull_meV_per_atom": 103, "magnetic_order": "ferromagnetic"}, "run_times": {"this_property": ["Our DFT code, r²SCAN single point with Bader charges (6 atoms, 1,024 k-points, spin-polarised): 40 s on 4 vCPUs (AMD EPYC)."]}}